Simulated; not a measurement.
{"formula": "C26H28O2S4", "space_group": "P-1", "property": "effective masses", "method": {"name": "r²SCAN+rVV10 without spin–orbit coupling or phonons, as the bare bands' conductivity masses, averaged over each edge's carriers at 300 K", "program": "The DFT code and BoltzTraP2 26.3.1", "known_error": "We have no test on crystals of molecules, whose masses depend strongly on the functional, and whose real carriers often hop as small polarons."}, "notes": ["A carrier's mass is the harmonic mean over directions.", "The distance to the next band is the least at one k-point, among the states within 0.1 eV of the edge.", "Values are capped at 50 mₑ. A heavier mass is only rough, and the interpolation's noise can make it far too light.", "Coordinates of k are in the reciprocal axes of the conventional cell."], "caution": "The crystal's structure or ground state is in some doubt; see the notes after the results.", "values": {"electron_mass_mₑ": 1.2, "electron_masses_by_direction_mₑ": {"at 5° from b": 0.48, "along a": 3.1, "normal to the ab plane": "over 50"}, "electron_density_of_states_mass_mₑ": 2.2, "effective_density_of_conduction_states_at_300_K_per_cm3": 8.1e+19, "conduction_bottom_at": "zone-boundary point k = (0.5, 0.5, 0.5)", "distance_to_the_next_conduction_band_eV": 1.77, "hole_mass_mₑ": 1.5, "hole_masses_by_direction_mₑ": {"at 5° from b": 0.54, "at 2° from a": 5.5, "normal to the ab plane": "over 50"}, "hole_density_of_states_mass_mₑ": 3.1, "effective_density_of_valence_states_at_300_K_per_cm3": 1.4e+20, "valence_top_at": "zone-boundary point k = (0.5, 0.5, 0.5)", "distance_to_the_next_valence_band_eV": 1.17}, "structure": {"cell": {"a": 5.631, "b": 8.972, "c": 11.439, "alpha": 79.24, "beta": 80.31, "gamma": 86.6}, "sites": [["C", "2i", 0.028, 0.2135, 0.3748], ["C", "2i", 0.163, 0.7006, 0.5499], ["C", "2i", 0.2148, 0.1239, 0.04], ["C", "2i", 0.2212, 0.3086, 0.296], ["C", "2i", 0.2507, 0.1708, 0.6708], ["C", "2i", 0.3495, 0.8055, 0.4684], ["C", "2i", 0.4125, 0.8018, 0.0869], ["C", "2i", 0.4183, 0.6177, 0.8276], ["C", "2i", 0.4298, 0.2785, 0.5872], ["C", "2i", 0.4475, 0.2629, 0.2453], ["C", "2i", 0.4584, 0.5216, 0.1649], ["C", "2i", 0.4598, 0.0755, 0.9871], ["C", "2i", 0.4611, 0.3352, 0.9008], ["H", "2i", 0.0599, 0.8438, 0.6828], ["H", "2i", 0.0772, 0.6381, 0.4954], ["H", "2i", 0.1139, 0.1229, 0.4333], ["H", "2i", 0.0892, 0.2306, 0.7075], ["H", "2i", 0.193, 0.0874, 0.6237], ["H", "2i", 0.2548, 0.6158, 0.6104], ["H", "2i", 0.2281, 0.814, 0.1301], ["H", "2i", 0.2367, 0.631, 0.8743], ["H", "2i", 0.2658, 0.8764, 0.3962], ["H", "2i", 0.3292, 0.1084, 0.7473], ["H", "2i", 0.3442, 0.3459, 0.5144], ["H", "2i", 0.4082, 0.8835, 0.5206], ["H", "2i", 0.4875, 0.8541, 0.7392], ["H", "2i", 0.4866, 0.3601, 0.6365], ["O", "2i", 0.0631, 0.0513, 0.1125], ["S", "2i", 0.1738, 0.5003, 0.2515], ["S", "2i", 0.166, 0.3213, 0.9793]], "relaxed_in": "r²SCAN+rVV10", "starting_structure": "a measured one from the Crystallography Open Database"}, "ground_state": {"method": "r²SCAN+rVV10", "program": "dft", "energy_above_hull_meV_per_atom": 137, "magnetic_order": "none"}, "notes_on_the_results": {"notes": ["Electrons, whose edge lies at the zone-boundary point k = (0.5, 0.5, 0.5): 0.48 mₑ at 5° from b, 3.12 along a and 50 normal to the ab plane, with a harmonic mean of 1.25. Their density-of-states mass, with all bands and valleys, is 2.18 mₑ. At the edge's own wavevector, the next band lies 1.92 eV higher. Among the states within 0.1 eV of the edge, that vertical distance falls to about 1.77 eV.", "Holes, whose edge lies at the zone-boundary point k = (0.5, 0.5, 0.5): 0.54 mₑ at 5° from b, 5.51 at 2° from a and 280 normal to the ab plane, with a harmonic mean of 1.48. Their density-of-states mass, with all bands and valleys, is 3.14 mₑ. At the edge's own wavevector, the next band lies 1.26 eV lower. Among the states within 0.1 eV of the edge, that vertical distance falls to about 1.17 eV.", "The remaining notes are on the crystal's structure and ground state.", "Its volume ends 5% smaller than in the measured structure from which it began. The calculation leaves out thermal and zero-point expansion.", "In our tests on crystals of molecules, so narrow a gap in r²SCAN+rVV10 was typically 25 to 40% narrower than HSE06's, which may itself be too narrow."]}, "run_times": {"this_property": ["r²SCAN+rVV10 single point with band energies, 6 runs (60 atoms, 54 k-points): from 27 s (bands at 50 k-points) to 66 s (bands at 320 k-points) on 16 vCPUs, summing to 4.7 min.", "BoltzTraP2, band interpolation and Boltzmann transport (60 atoms, 2 bands, 732 irreducible k-points): 19 s on 4 vCPUs (AMD EPYC).", "Together these used 76 vCPU-minutes."]}}